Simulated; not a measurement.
{"formula": "C10H12O14Y2", "space_group": "P-1", "property": "Seebeck coefficient against doping and temperature", "of": {"carriers": "electrons"}, "method": {"name": "Boltzmann equation at a constant relaxation time, on r²SCAN's bands with spin–orbit coupling and without rVV10", "program": "The DFT code and BoltzTraP2 26.3.1", "known_error": "In our only tests with gaps over 1 eV in r²SCAN, on three oxides and TiCoSb, whose gaps reach 2.2 eV, it fell short of all 14 measured coefficients, typically by a third."}, "notes": ["Each mass is that of one parabolic band with as many electrons and the same conductivity or Seebeck coefficient.", "The values without an axis are for grains of all orientations side by side. In so low a symmetry the axes are the conductivity's principal ones, which are found anew at each doping and temperature.", "While one sign of carrier conducts, the coefficient depends on how the relaxation time changes with energy, and not on its length. The second set of values has scattering in proportion to the density of states, which in doped crystals missed measurements by more, nearly always falling short, and sometimes had the wrong sign.", "The highest power factor is sought among the dopings of 10¹⁷ to 10²¹ per cm³ that give the coefficient the carriers' own sign, and leave the Fermi level within 0.5 eV of the gap.", "Doping only moves the Fermi level in the static crystal's bands, which is crude at 10²¹ per cm³. Phonon drag and polarons are left out, and whether the crystal can be so doped or so heated isn't calculated.", "The remaining notes are on the crystal's structure and ground state.", "The gap in r²SCAN+rVV10 is typically 20 to 30% too narrow, by our tests."], "caution": "Some of these results are doubtful; see the notes after them.", "structure": {"cell": {"a": 6.579, "b": 7.424, "c": 7.952, "alpha": 100.81, "beta": 102.55, "gamma": 100.72}, "sites": [["Y", "2i", 0.0375, 0.1162, 0.2988], ["H", "2i", 0.2061, 0.4861, 0.0632], ["H", "2i", 0.3686, 0.147, 0.0945], ["H", "2i", 0.3563, 0.6356, 0.9636], ["H", "2i", 0.4235, 0.6942, 0.3668], ["H", "2i", 0.4455, 0.4473, 0.7462], ["H", "2i", 0.5154, 0.2186, 0.291], ["C", "2i", 0.1215, 0.5371, 0.5162], ["C", "2i", 0.1485, 0.759, 0.0946], ["C", "2i", 0.2999, 0.6301, 0.0822], ["C", "2i", 0.3394, 0.1603, 0.7321], ["C", "2i", 0.4823, 0.6734, 0.2484], ["O", "2i", 0.0516, 0.7956, 0.9539], ["O", "2i", 0.12, 0.8227, 0.2433], ["O", "2i", 0.2014, 0.7018, 0.6127], ["O", "2i", 0.2029, 0.0919, 0.5814], ["O", "2i", 0.2191, 0.4288, 0.446], ["O", "2i", 0.3143, 0.0873, 0.859], ["O", "2i", 0.3664, 0.1773, 0.2192]], "relaxed_in": "r²SCAN+rVV10", "starting_structure": "a measured one from the Crystallography Open Database"}, "values": {"net_doping_per_cm3": [1e+18, 1e+19, 1e+20, 1e+21], "seebeck_coefficient_microvolt_per_K": {"300 K": [-751, -553, -353, -140], "600 K": [-748, -549, -350, -136], "900 K": [-746, -548, -348, -134]}, "seebeck_coefficient_with_scattering_by_density_of_states_microvolt_per_K": {"300 K": [-766, -567, -368, -156], "600 K": [-756, -558, -358, -145], "900 K": [-752, -554, -354, -140]}, "seebeck_coefficient_by_axis_microvolt_per_K": {"best conducting": {"300 K": [-746, -547, -347, -134], "600 K": [-745, -546, -346, -133], "900 K": [-744, -546, -346, -132]}, "second": {"300 K": [-755, -556, -356, -143], "600 K": [-750, -551, -351, -137], "900 K": [-747, -549, -349, -135]}, "third": {"300 K": [-763, -564, -364, -152], "600 K": [-754, -556, -356, -142], "900 K": [-750, -552, -352, -138]}}, "conductivity_over_relaxation_time_1e18_per_ohm_m_s": {"300 K": [0.00023, 0.0023, 0.023, 0.2], "600 K": [0.00013, 0.0013, 0.012, 0.11], "900 K": [8.6e-05, 0.00086, 0.0085, 0.072]}, "conductivity_over_relaxation_time_by_axis_1e18_per_ohm_m_s": {"best conducting": {"300 K": [0.00035, 0.0035, 0.034, 0.29], "600 K": [0.00018, 0.0018, 0.018, 0.15], "900 K": [0.00012, 0.0012, 0.012, 0.1]}, "second": {"300 K": [0.00026, 0.0026, 0.026, 0.23], "600 K": [0.00015, 0.0015, 0.014, 0.12], "900 K": [0.0001, 0.001, 0.0099, 0.084]}, "third": {"300 K": [8.7e-05, 0.00087, 0.0086, 0.077], "600 K": [5.1e-05, 0.00051, 0.005, 0.043], "900 K": [3.5e-05, 0.00035, 0.0035, 0.03]}}, "fermi_level_above_the_conduction_band_bottom_eV": {"300 K": [-0.21, -0.15, -0.09, -0.02], "600 K": [-0.43, -0.31, -0.19, -0.06], "900 K": [-0.65, -0.47, -0.29, -0.1]}, "conductivity_mass_in_electron_masses": {"300 K": [120, 120, 120, 140], "600 K": [220, 220, 230, 270], "900 K": [330, 330, 330, 390]}, "seebeck_mass_in_electron_masses": {"300 K": [7.4, 7.3, 7.2, 5.5], "600 K": [3.6, 3.6, 3.5, 2.7], "900 K": [2.4, 2.4, 2.3, 1.7]}, "highest_power_factor_over_relaxation_time_1e10_W_per_m_K2_s": {"300 K": 0.47, "600 K": 0.24, "900 K": 0.16}, "doping_at_that_power_factor_per_cm3": {"300 K": 5e+20, "600 K": 5e+20, "900 K": 5e+20}, "seebeck_coefficient_at_that_power_factor_microvolt_per_K": {"300 K": -204, "600 K": -204, "900 K": -206}, "gap_of_these_bands_eV": 4.13}, "ground_state": {"method": "r²SCAN+rVV10", "program": "dft", "energy_above_hull_meV_per_atom": 83, "magnetic_order": "none"}, "notes_on_the_results": {"notes": ["The electrons are so heavy that they may hop rather than move in bands, which the calculation assumes.", "The bands have a gap of 4.13 eV, against a gap of 4.13 eV without spin–orbit coupling.", "Within 0.3 eV of their bottom, the conduction bands have minima at the zone-boundary point k = (0.5, −0.5, 0) (one valley). Here k is in the reciprocal axes of the conventional cell. Valleys with a barrier of under 15 meV between them count as one. Where two bands cross, the interpolation can make the crossing look like a valley.", "The sums count the calculated bands' states within 1.2 eV of the band edges, with BoltzTraP2's limit on the Fermi function's argument (fd._FD_XMAX) set to 60. For the second set, our script finds the mean squared velocity at each energy in bins of 0.005 meV, on up to eight randomly shifted k-meshes.", "BoltzTraP2 interpolated the bands from 62 k-points that symmetry leaves distinct, and misses further points near the edges by about 1 meV. As a check, the sums were repeated with those further points in the interpolation, with other random shifts. That changes the given tables of Seebeck coefficients and conductivities by 1% or less, with a coefficient's size taken as at least 86 μV/K and at most 500."]}, "run_times": {"this_property": ["r²SCAN single point, 2 runs (38 atoms): 8 s (36 k-points) and 18 s (120 k-points) on 16 vCPUs (AMD EPYC).", "r²SCAN single point with band energies, 2 runs (38 atoms, 36 k-points): 9 s (bands at 29 k-points) and 20 s (bands at 140 k-points) on 16 vCPUs (AMD EPYC).", "r²SCAN+SOC single point with band energies, 2 runs (38 atoms, 36 k-points): 49 s (bands at 62 k-points) and 51 s (bands at 40 k-points) on 16 vCPUs.", "BoltzTraP2, band interpolation and Boltzmann transport, 2 runs (38 atoms, 14 bands): 15 s (62 irreducible k-points) and 15 s (102 irreducible k-points) on 4 vCPUs (AMD EPYC).", "BoltzTraP2, band interpolation and search for valleys (38 atoms, 14 bands, 62 irreducible k-points): 2 s on 4 vCPUs (Intel Xeon).", "Together these used 43 vCPU-minutes."]}}